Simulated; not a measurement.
{"molecule": "ZnMeEt", "what": "How ethyl(methyl)zinc ionises, takes up an electron and breaks into ions, in the gas", "formula": "C3H8Zn", "ligands": {"Me": "methyl", "Et": "ethyl"}, "about": "Each species is calculated as one molecule in vacuum, in its lowest form found. Molecules are chosen to fill series, and some have never been made.", "series": ["The ions of MMeEt, in the gas", "The ions of ZnEtX, in the gas", "The ions of ZnMeX, in the gas", "The ions of ZnMe₂₋ₙEtₙ, in the gas", "Ions by the loss of Me from MMeEt, in the gas", "Ions by the loss of X from ZnEtX, in the gas", "Ions by the loss of Me from ZnMeX, in the gas", "Ions by the loss of Et from MMeEt, in the gas", "Ions by the loss of Et from ZnEtX, in the gas", "Ions by the loss of X from ZnMeX, in the gas"], "method": {"program": "PySCF 2.15.1, with density fitting. Our own code converges most of its orbitals, by direct minimisation, moves the atoms, and does some of its sums in a faster order.", "structures": "Relaxed in ωB97X-D3(BJ) and def2-TZVP (def2-SVP on C and H past 12 atoms), with core potentials beyond Kr, and with diffuse s and p functions for an anion. Differences of its forces gave the harmonic vibrations. Hirshfeld's charges and spins rest on spherical, spin-restricted Hartree–Fock atoms in their ground configurations, with fractional fillings.", "search": "A neutral's shapes, conformers and spins were searched with the learned potential OrbMol-v2, and then with DFT. Each ion was relaxed in its likely spins, first in def2-SVP, from the neutral's structure, from forms that the potential proposed and, with up to 8 atoms, from stretched and bent ones. It's the lowest form that any start reached, even if its bonds changed. Other isomers weren't searched for, and may lie lower.", "energies": "Differences of single points on those structures, with all electrons and scalar relativity (X2C), in x2c-TZVPPall with diffuse s, p and d functions (on H, x2c-TZVPall with a diffuse s). Each electronic state is the lowest found in ωB97X-D3(BJ), and the other methods start from it. Open shells are unrestricted, and so is a singlet where that was found to lower it. The main method is ωB97M-V, whose VV10 term is added after convergence, and B2GP-PLYP is a double hybrid. Each species has the spin that is lowest in ωB97M-V, unless all three other functionals put another lower. PBE0, and r²SCAN more so, tend to spread a hole or an extra electron too widely, which makes such ions too stable. An anion counts only if it holds its electron, in ωB97M-V and at its own structure, since the energy of one that doesn't depends on the basis.", "CCSD(T)": "On BHandHLYP's determinant of the same state, in x2c-QZVPPall with diffuse s to f functions (on H, x2c-TZVPPall with diffuse s and p). The empty orbitals are cut to the natural ones with fillings over about 10⁻⁴, and MP2 adds the rest. The valence is correlated, with the outer core of groups 1 to 12 and the filled d shell of groups 13 and 14. It isn't extrapolated to a complete basis.", "shared_terms": "Every method's value includes the same spin–orbit shift, from two-component X2C with Boettger's screening, in a split-valence basis, with 30% exact and 70% non-collinear Slater exchange, whose spin part is scaled where a transition metal's spin would otherwise change. In tests that scaling itself lowered a state by up to 0.14 eV (2% of an ionisation energy), and which states had it isn't recorded. The shift can also miss much of a degenerate level's lowering, which matters most in small radicals of heavy metals. Adiabatic values and thresholds are for 0 K, with the same unscaled zero-point energies. Vertical ones have none. An affinity is positive where the anion lies below the neutral.", "neutrals_whose_search_was_refined_in_PBE0-D3(BJ)_in_dft": ["ZnMeEt", "ZnEt", "CH3", "ZnMe", "C2H5"]}, "checks_against_measurements": ["On 58 measured vertical ionisation energies of main-group molecules (all closed-shell, and mostly halides, hydrides and organics), ωB97M-V is off by a mean of 0.14 eV (1.3%), which passes the limit of 3% that was set beforehand, as do its trends. Its mean signed error is -0.7%, and its largest is 0.64 eV. Its differences between related molecules are 8% off, and 123 of the 123 that are clearly not zero have the right sign. The other methods' mean errors are PBE0-D3(BJ) 2.6% on 58, r²SCAN-D4 3.9% on 58, B2GP-PLYP-D3(BJ) 1.5% on 58, CCSD(T) 0.8% on 57.", "On 34 measured adiabatic ionisation energies of main-group molecules (mostly small hydrides, halides and alkyls, and none of Ga, In, Sn or Zn), ωB97M-V is off by a mean of 0.16 eV (1.6%), which passes the limit of 3% that was set beforehand, as do its trends. It had no case like this one, so this counts as unchecked.", "On 16 measured thresholds of dissociative ionisation (of halomethanes, three hydrides and three carbonyls), ωB97M-V is off by a mean of 0.25 eV (2.1%), which passes the limit of 3% that was set beforehand, as do its trends. It had no case like this one, so this counts as unchecked.", "Vertical affinities and the other thresholds have no check of their own."], "check_of_the_search": "120 of these molecules, of up to 25 atoms, were drawn at random and calculated again from other starts, with twice the search. Of 63 main-group ones, 59 kept their ionisation energies and adiabatic affinity within 0.05 eV (about 0.5% of an ionisation energy), and in 1 a value changed by over 0.2 eV or only one search found the ion. Of 57 with a transition metal, 54 kept their ionisation energies and adiabatic affinity within 0.05 eV (about 0.5% of an ionisation energy), and in none a value changed by over 0.2 eV or only one search found the ion.", "check_in_a_second_code": "Psi4 1.11 repeated ωB97M-V's single points for 56 small molecules drawn at random, from its own first guess and with no search for the electronic state. Of 99 adiabatic ionisation energies and affinities, 88 agree within 0.02 eV (about 0.2% of an ionisation energy, or 1% of an affinity), and 9 differ by over 0.1 eV. In 8 of those Psi4's total energies are the higher, as they would be if it stopped in a higher state. The median difference is 0.3 meV. ", "ionisation": {"vertical_ionisation_energy": {"eV": {"ωB97M-V": 9.02, "PBE0-D3(BJ)": 8.77, "r²SCAN-D4": 8.67, "B2GP-PLYP-D3(BJ)": 8.93, "CCSD(T)": 9.04}, "agreement": "They agree on its sign, and span 0.37 eV (4% of ωB97M-V's).", "of_which_eV": {"spin–orbit": 0.0}}, "adiabatic_ionisation_energy": {"eV": {"ωB97M-V": 8.47, "PBE0-D3(BJ)": 8.27, "r²SCAN-D4": 8.2, "B2GP-PLYP-D3(BJ)": 8.4, "CCSD(T)": 8.52}, "agreement": "They agree on its sign, and span 0.32 eV (4% of ωB97M-V's).", "of_which_eV": {"zero-point": -0.05, "spin–orbit": 0.0}}, "the_ion's_relaxation_from_the_neutral's_structure_in_ωB97M-V_eV": -0.5, "the_orbital_that_is_emptied_in_ωB97M-V": {"percent_on": {"C 2p": 81, "H 1s": 8, "C 2s": 5, "beyond the free atoms' filled and partly filled shells": 4}, "rms_radius_Å": 2.1, "without_that_electron_it_is_a": "doublet"}}, "attachment": {"notes": ["At the neutral's structure, ZnMeEt⁻ isn't bound in these calculations, so no vertical affinity is given.", "No form of ZnMeEt⁻ was found that holds its electron and lies less than 1 eV above ZnMeEt, in ωB97X-D3(BJ) and without zero-point energy."]}, "breaking": {"a_threshold_is": "The least energy that an electron has to bring, for two parts at rest in their lowest forms. An ion can appear later than that, since no barrier or rate of breaking is calculated, and attachment happens only at the molecule's resonances, which aren't calculated either. A negative threshold means that the step gives out energy. To break a bond into neutrals or an ion pair, an electron usually has to excite the molecule first, which can take several eV more than the energy given. Only the breaks that are listed were calculated, and another, such as one within a ligand or the loss of H2 or HX, may need less.", "breaks": [{"parts": [{"species": "ZnEt", "name": "ethylzinc", "spins": {"ZnEt": "doublet", "ZnEt⁺": "singlet", "ZnEt⁻": "singlet"}, "in_ωB97M-V_eV": {"adiabatic ionisation energy": 6.98, "adiabatic electron affinity": 0.78}}, {"species": "CH3", "name": "methyl radical", "spins": {"CH3": "doublet", "CH3⁺": "singlet", "CH3⁻": "singlet"}, "in_ωB97M-V_eV": {"adiabatic ionisation energy": 9.74, "adiabatic electron affinity": 0.05}}], "thresholds": [{"bond dissociation energy at 0 K": "ZnMeEt → ZnEt + CH3", "eV": {"ωB97M-V": 3.12, "PBE0-D3(BJ)": 2.97, "r²SCAN-D4": 2.86, "B2GP-PLYP-D3(BJ)": 3.01, "CCSD(T)": 3.16}, "agreement": "They agree on its sign, and span 0.30 eV (10% of ωB97M-V's).", "of_which_eV": {"zero-point": -0.18, "spin–orbit": 0.0}}, {"dissociative ionisation": "e⁻ + ZnMeEt → ZnEt⁺ + CH3 + 2 e⁻", "eV": {"ωB97M-V": 10.09, "PBE0-D3(BJ)": 9.96, "r²SCAN-D4": 9.95, "B2GP-PLYP-D3(BJ)": 9.94, "CCSD(T)": 10.12}, "agreement": "They agree on its sign, and span 0.18 eV (2% of ωB97M-V's).", "of_which_eV": {"zero-point": -0.15, "spin–orbit": 0.0}, "dissociation_energy_of_ZnMeEt⁺_into_these_in_ωB97M-V_eV": 1.62}, {"dissociative ionisation": "e⁻ + ZnMeEt → ZnEt + CH3⁺ + 2 e⁻", "eV": {"ωB97M-V": 12.85, "PBE0-D3(BJ)": 12.96, "r²SCAN-D4": 13.01, "B2GP-PLYP-D3(BJ)": 12.78, "CCSD(T)": 12.97}, "agreement": "They agree on its sign, and span 0.23 eV (2% of ωB97M-V's).", "of_which_eV": {"zero-point": -0.14, "spin–orbit": 0.0}, "dissociation_energy_of_ZnMeEt⁺_into_these_in_ωB97M-V_eV": 4.38}, {"dissociative attachment": "e⁻ + ZnMeEt → ZnEt⁻ + CH3", "eV": {"ωB97M-V": 2.34, "PBE0-D3(BJ)": 2.27, "r²SCAN-D4": 2.18, "B2GP-PLYP-D3(BJ)": 2.29, "CCSD(T)": 2.34}, "agreement": "They agree on its sign, and span 0.16 eV (7% of ωB97M-V's).", "of_which_eV": {"zero-point": -0.23, "spin–orbit": 0.0}}, {"dissociative attachment": "e⁻ + ZnMeEt → ZnEt + CH3⁻", "eV": {"ωB97M-V": 3.06, "PBE0-D3(BJ)": 3.04, "r²SCAN-D4": 2.99, "B2GP-PLYP-D3(BJ)": 3.06, "CCSD(T)": 3.11}, "agreement": "They agree on its sign, and span 0.12 eV (4% of ωB97M-V's).", "of_which_eV": {"zero-point": -0.21, "spin–orbit": 0.0}}, {"ion pair": "e⁻ + ZnMeEt → ZnEt⁺ + CH3⁻ + e⁻", "eV": {"ωB97M-V": 10.04, "PBE0-D3(BJ)": 10.03, "r²SCAN-D4": 10.08, "B2GP-PLYP-D3(BJ)": 9.99, "CCSD(T)": 10.07}, "agreement": "They agree on its sign, and span 0.09 eV (1% of ωB97M-V's).", "of_which_eV": {"zero-point": -0.18, "spin–orbit": 0.0}}]}, {"parts": [{"species": "ZnMe", "name": "methylzinc", "spins": {"ZnMe": "doublet", "ZnMe⁺": "singlet", "ZnMe⁻": "singlet"}, "in_ωB97M-V_eV": {"adiabatic ionisation energy": 7.25, "adiabatic electron affinity": 0.81}}, {"species": "C2H5", "name": "ethyl radical", "spins": {"C2H5": "doublet", "C2H5⁺": "singlet", "C2H5⁻": "singlet"}, "in_ωB97M-V_eV": {"adiabatic ionisation energy": 7.99, "adiabatic electron affinity": -0.24}}], "thresholds": [{"bond dissociation energy at 0 K": "ZnMeEt → ZnMe + C2H5", "eV": {"ωB97M-V": 2.89, "PBE0-D3(BJ)": 2.74, "r²SCAN-D4": 2.64, "B2GP-PLYP-D3(BJ)": 2.82, "CCSD(T)": 3.01}, "agreement": "They agree on its sign, and span 0.37 eV (13% of ωB97M-V's).", "of_which_eV": {"zero-point": -0.17, "spin–orbit": 0.0}}, {"dissociative ionisation": "e⁻ + ZnMeEt → ZnMe⁺ + C2H5 + 2 e⁻", "eV": {"ωB97M-V": 10.14, "PBE0-D3(BJ)": 10.04, "r²SCAN-D4": 10.08, "B2GP-PLYP-D3(BJ)": 10.05, "CCSD(T)": 10.24}, "agreement": "They agree on its sign, and span 0.20 eV (2% of ωB97M-V's).", "of_which_eV": {"zero-point": -0.13, "spin–orbit": 0.0}, "dissociation_energy_of_ZnMeEt⁺_into_these_in_ωB97M-V_eV": 1.67}, {"dissociative ionisation": "e⁻ + ZnMeEt → ZnMe + C2H5⁺ + 2 e⁻", "eV": {"ωB97M-V": 10.88, "PBE0-D3(BJ)": 10.9, "r²SCAN-D4": 10.93, "B2GP-PLYP-D3(BJ)": 10.91, "CCSD(T)": 11.09}, "agreement": "They agree on its sign, and span 0.21 eV (2% of ωB97M-V's).", "of_which_eV": {"zero-point": -0.13, "spin–orbit": 0.0}, "dissociation_energy_of_ZnMeEt⁺_into_these_in_ωB97M-V_eV": 2.41}, {"dissociative attachment": "e⁻ + ZnMeEt → ZnMe⁻ + C2H5", "eV": {"ωB97M-V": 2.08, "PBE0-D3(BJ)": 1.99, "r²SCAN-D4": 1.91, "B2GP-PLYP-D3(BJ)": 2.05, "CCSD(T)": 2.15}, "agreement": "They agree on its sign, and span 0.24 eV (12% of ωB97M-V's).", "of_which_eV": {"zero-point": -0.22, "spin–orbit": 0.0}}, {"dissociative attachment": "e⁻ + ZnMeEt → ZnMe + C2H5⁻", "eV": {"ωB97M-V": 3.13, "PBE0-D3(BJ)": 3.13, "r²SCAN-D4": 3.08, "B2GP-PLYP-D3(BJ)": 3.16, "CCSD(T)": 3.23}, "agreement": "They agree on its sign, and span 0.15 eV (5% of ωB97M-V's).", "of_which_eV": {"zero-point": -0.21, "spin–orbit": 0.0}}, {"ion pair": "e⁻ + ZnMeEt → ZnMe⁻ + C2H5⁺ + e⁻", "eV": {"ωB97M-V": 10.07, "PBE0-D3(BJ)": 10.15, "r²SCAN-D4": 10.2, "B2GP-PLYP-D3(BJ)": 10.14, "CCSD(T)": 10.24}, "agreement": "They agree on its sign, and span 0.17 eV (2% of ωB97M-V's).", "of_which_eV": {"zero-point": -0.18, "spin–orbit": 0.0}}]}], "notes": ["In ωB97M-V the lowest dissociative ionisation here is e⁻ + ZnMeEt → ZnEt⁺ + CH3 + 2 e⁻, at 10.09 eV. It's the lowest in the other methods too.", "In ωB97M-V the lowest dissociative attachment here is e⁻ + ZnMeEt → ZnMe⁻ + C2H5, at 2.08 eV. It's the lowest in the other methods too."]}, "structures": [{"species": "ZnMeEt", "spin": "singlet", "in_ωB97X-D3(BJ)": {"parts": [{"part": "Zn", "count": 1, "Hirshfeld_charge_e": 0.5}, {"part": "Me", "count": 1, "distances_Å": {"Zn–C": 1.945}, "Hirshfeld_charge_e": -0.25}, {"part": "Et", "count": 1, "distances_Å": {"Zn–C": 1.953}, "Hirshfeld_charge_e": -0.25}], "angles_degrees": {"C–Zn–C": [180]}, "zero_point_energy_eV": 2.725, "atoms_Å": "Zn 0.000 0.000 0.000; C -1.374 -1.365 0.178; H -1.519 -1.908 -0.761; H -2.336 -0.927 0.458; H -1.109 -2.098 0.946; C 2.196 1.279 -1.485; C 1.380 1.369 -0.185; H 2.957 2.065 -1.547; H 2.716 0.320 -1.571; H 1.560 1.377 -2.370; H 0.906 2.356 -0.116; H 2.054 1.307 0.677"}}, {"species": "ZnMeEt⁺", "spin": "doublet", "⟨S²⟩_in_ωB97M-V": 0.76, "starts_relaxed": {"by the learned potential": 18, "by DFT": 2}, "in_ωB97X-D3(BJ)": {"parts": [{"part": "Zn", "count": 1, "Hirshfeld_charge_e": 0.65, "Hirshfeld_spin": 0.1}, {"part": "Me", "count": 1, "distances_Å": {"Zn–C": 1.957}, "Hirshfeld_charge_e": 0.02, "Hirshfeld_spin": 0.21}, {"part": "Et", "count": 1, "distances_Å": {"Zn–C": 2.155}, "Hirshfeld_charge_e": 0.33, "Hirshfeld_spin": 0.69}], "angles_degrees": {"C–Zn–C": [179]}, "zero_point_energy_eV": 2.673, "atoms_Å": "Zn 0.000 0.000 0.000; C 1.912 0.229 0.346; H 2.442 -0.134 -0.533; H 2.082 1.293 0.509; H 2.150 -0.358 1.232; C -2.664 -0.933 0.851; C -2.110 -0.264 -0.354; H -3.745 -1.063 0.659; H -2.264 -1.935 1.016; H -2.588 -0.331 1.758; H -2.000 -0.849 -1.269; H -2.332 0.794 -0.509"}}], "run_times": ["ωB97X-D3(BJ) relaxations of a neutral species, with its vibrations, and its single points in four functionals and with spin–orbit coupling, and its ions at that structure, its Hartree–Fock orbitals and its dipole in small fields, in PySCF, 5 runs (4 to 12 atoms): 35 to 786 s each on 4 vCPUs (AMD EPYC).", "CCSD(T) in a quadruple-zeta basis, in PySCF, 9 runs (8 to 12 atoms): 55 to 1,458 s each on 16 vCPUs (AMD EPYC, Intel Xeon).", "search over the ions' shapes, conformers and spins, with the learned potential OrbMol-v2, 5 runs (4 to 12 atoms): 16 to 40 s each on 4 vCPUs (AMD EPYC).", "ωB97X-D3(BJ) relaxations of a cation, with its vibrations, and its single points in four functionals and with spin–orbit coupling, in PySCF, 5 runs (4 to 12 atoms): 17 to 922 s each on 4 vCPUs (AMD EPYC).", "ωB97X-D3(BJ) relaxations of an anion, in PySCF (12 atoms): 404 s on 4 vCPUs (AMD EPYC).", "ωB97X-D3(BJ) relaxations of an anion, with its vibrations, and its single points in four functionals and with spin–orbit coupling, in PySCF, 4 runs (4 to 8 atoms): 29 to 259 s each on 4 vCPUs (AMD EPYC, Intel Xeon).", "CCSD(T) in a quadruple-zeta basis, in PySCF, 6 runs (4 to 7 atoms): 9 to 39 s each on 4 vCPUs (AMD EPYC).", "CCSD(T) in a quadruple-zeta basis, in PySCF, 6 runs (5 atoms): 27 to 165 s each on 8 vCPUs (AMD EPYC, Intel Xeon)."]}